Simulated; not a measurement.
{"formula": "Sr2Zn2Al", "space_group": "Immm", "property": "orbital make-up of the electronic states", "method": {"name": "r²SCAN, with Löwdin's projections of the states", "program": "our DFT code", "known_error": "In our tests on 61 crystals, our DFT code and VASP agreed within 0.05 eV on a centre and 1 point on a share nine times in ten, but another choice of orbitals often changes a share by 10 to 60% of itself, and typically moves a centre by 0.1 eV, or by 0.3 for an early metal's d and 0.7 for a metal's p."}, "notes": ["Our DFT code projects the states on free atoms' orbitals, made orthogonal by Löwdin's method, and our own script averages over energy, so counts and shares are approximate.", "A shell's centre is the mean energy of the middle 80% of its filled states, over all its element's atoms, and its marks are the means around their 10% and 90% points. Its count includes its share of the bonds, so a formally empty shell has one too.", "In our tests against measurement (in arXiv:1505.05245 and arXiv:2007.11150), r²SCAN put the d states of Zn and Cd 1.6 to 3.2 eV too high.", "Energies are from the Fermi level, and states are counted down to −17 eV. A shell may have gaps between its marks, so its centre is a mean and needn't be a level. Weight in a distant band can pull a mark far out, and the centre too.", "Densities of states are of both spins, and are converged to about 5%, except beside narrow peaks and in dips. Those at the Fermi level are averaged over about 0.1 eV, so beside a steep edge they take in its tail.", "The rest of the states lies in shells that aren't named, such as most elements' outer s, or in no orbital, as between the atoms. Most metals' empty p shells aren't projected on, so their neighbours' counts and shares take in part of that weight.", "The empty d shell of Sr is projected on for the shares, and not for the counts.", "The d shell of Sr is wide enough to take in part of the neighbours' states, so its weight at the Fermi level can be too high."], "structure": {"cell": {"a": 4.511, "b": 5.839, "c": 10.051}, "sites": [["Sr", "4i", 0, 0, 0.3109], ["Zn", "4g", 0, 0.2374, 0], ["Al", "2b", 0, 0.5, 0.5]], "relaxed_in": "r²SCAN", "starting_structure": "a calculated one from the Alexandria database"}, "values": {"filled_shells": {"Zn 3d": {"electrons_per_atom": 10.0, "centre_eV": -7.43, "lower_mark_eV": -7.7, "upper_mark_eV": -7.2}, "Al 3p": {"electrons_per_atom": 3.6, "centre_eV": -1.92, "lower_mark_eV": -5.3, "upper_mark_eV": -0.5}}, "states_at_the_fermi_level_per_eV_per_atom": 0.59, "mean_states_per_eV_per_atom_in_ranges_from_the_fermi_level": {"−1.5 to 0 eV": 0.5, "−0.3 to 0 eV": 0.52, "0 to 0.3 eV": 0.54, "0 to 1.5 eV": 0.65}, "shares_at_the_fermi_level_percent": {"Sr 4d": 54, "Al 3p": 16, "Zn 3d": 1, "the rest": 29}, "states_at_the_fermi_level_per_eV_per_atom_of_its_element": {"Sr 4d": 0.79, "Zn 3d": 0.008, "Al 3p": 0.47}}, "ground_state": {"method": "r²SCAN", "program": "our DFT code", "energy_above_hull_meV_per_atom": 0, "magnetic_order": "none"}, "notes_on_the_results": {"notes": ["Within 1.5 eV of the Fermi level the density of states, per eV and atom and averaged over about 0.1 eV, is highest (0.85) at +1.35 eV. Within 1.5 eV of the Fermi level it is lowest (0.36) at −0.40 eV."]}, "run_times": {"this_property": ["Our DFT code, r²SCAN single point with density of states, 2 runs (5 atoms, 9×9×9 k-mesh, 16×16×16 k-mesh for the density of states): 18 to 21 s each on 16 vCPUs (AMD EPYC).", "Of these, the runs added for the analysis of the shells (methods run: r²SCAN) used 5.6 vCPU-minutes.", "Of these, the runs added for the analysis of the Fermi level (methods run: r²SCAN) used 4.8 vCPU-minutes.", "A calculation may also rest on runs that weren't added for it."]}}